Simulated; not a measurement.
{"formula": "Ag6InSb", "space_group": "P4/mmm", "property": "plasma frequency and Fermi velocity", "method": {"name": "r²SCAN", "program": "The DFT code and BoltzTraP2 26.3.1", "known_error": "In our tests on 28 metals, its plasma frequencies missed the measured ones by 13% in the median and were mostly too high, most of all in the magnets Fe and FeSn, at 1.7 and 2.6 times the measured."}, "notes": ["BoltzTraP2 interpolated the bands from 2176 irreducible k-points. The sums over the Fermi surface are at 300 K, without spin–orbit coupling. The plasma frequency is Drude's, unscreened. All electrons are taken to have one mean free path λ, which isn't calculated. Correlations that make electrons heavier are left out."], "values": {"plasma_frequency_eV": 6.23, "rms_fermi_velocity_1e5_m_per_s": 10.2, "resistivity_times_mean_free_path_1e-16_ohm_m2": 13.7, "lowest_plasma_frequency_eV": 5.29, "highest_plasma_frequency_eV": 6.65, "resistivity_times_mean_free_path_along_best_axis_1e-16_ohm_m2": 12.1, "resistivity_times_mean_free_path_along_worst_axis_1e-16_ohm_m2": 18.5}, "structure": {"cell": {"a": 4.197, "c": 8.561}, "sites": [["Ag", "1a", 0, 0, 0], ["Ag", "1b", 0, 0, 0.5], ["Ag", "4i", 0, 0.5, 0.2442], ["In", "1c", 0.5, 0.5, 0], ["Sb", "1d", 0.5, 0.5, 0.5]], "relaxed_in": "r²SCAN", "starting_structure": "a calculated one from the Alexandria database"}, "ground_state": {"method": "r²SCAN", "program": "dft", "energy_above_hull_meV_per_atom": 64, "magnetic_order": "none"}, "notes_on_the_results": {"notes": ["The plasma frequency is 6.65 eV in the ab plane and 5.29 along c, with a root mean square of 6.23. On their own k-mesh, these sums have 0.27 states per eV and atom at the Fermi level.", "The resistivity times λ is 12.1 × 10⁻¹⁶ Ω m² in the ab plane and 18.5 along c, with a harmonic mean of 13.7."]}, "run_times": {"this_property": ["r²SCAN single point with band energies, 2 runs (8 atoms, 294 k-points): 24 s (bands at 60 k-points) and 35 s (bands at 140 k-points) on 4 vCPUs (Intel Xeon).", "r²SCAN single point with band energies, 8 runs (8 atoms, 294 k-points): from 7 s (bands at 324 k-points) to 34 s (bands at 1,088 k-points) on 16 vCPUs, summing to 2.3 min.", "BoltzTraP2, band interpolation and Boltzmann transport, 5 runs (8 atoms, 5 bands): from 11 s (324 irreducible k-points) to 37 s (2,176 irreducible k-points) on 4 vCPUs (Intel Xeon), summing to 91 s.", "Together these used 47 vCPU-minutes."]}}